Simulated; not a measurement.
{"formula": "C7H8ClNOZn", "space_group": "P2_12_12_1", "property": "refractive index and optical absorption", "method": {"name": "r²SCAN+rVV10 by independent particles, moved to HSE06's gap, without excitons, local fields, phonons or spin–orbit coupling", "program": "dft", "known_error": "In our tests on 54 crystals with direct gaps over 1.2 eV, it missed the refractive index measured below the gap by 3% on average, while Abbe numbers were about a quarter too high, and absorption near the edge was often only half the measured."}, "notes": ["Local fields would lower the index and the absorption most for light polarised perpendicular to its chains.", "The remaining notes are on the crystal's structure and ground state.", "The gap in r²SCAN+rVV10 is typically 20 to 30% too narrow, by our tests."], "structure": {"cell": {"a": 4.767, "b": 9.188, "c": 18.217}, "sites": [["N", "4a", -0.0134, 0.0781, 0.1071], ["H", "4a", -0.0121, 0.06, 0.5254], ["H", "4a", -0.0225, 0.3458, 0.7752], ["H", "4a", 0.1531, 0.2259, 0.8362], ["H", "4a", 0.0534, 0.6059, 0.7822], ["H", "4a", 0.1446, 0.7352, 0.0587], ["H", "4a", 0.1767, 0.711, 0.256], ["H", "4a", 0.2261, 0.1837, 0.3487], ["H", "4a", 0.2596, 0.0357, 0.4608], ["Zn", "4a", 0.1165, 0.2731, 0.0671], ["C", "4a", 0.0376, 0.8231, 0.0868], ["C", "4a", 0.1075, 0.9667, 0.0715], ["C", "4a", 0.1663, 0.2951, 0.3609], ["C", "4a", 0.2076, 0.5523, 0.3405], ["C", "4a", 0.1785, 0.9966, 0.5138], ["C", "4a", 0.1791, 0.3199, 0.8002], ["C", "4a", 0.2097, 0.5889, 0.8243], ["O", "4a", 0.1195, 0.8478, 0.5113], ["Cl", "4a", 0.2447, 0.5361, 0.6308]], "relaxed_in": "r²SCAN+rVV10", "starting_structure": "a measured one from the Crystallography Open Database"}, "values": {"refractive_index_at_long_wavelengths": 1.71, "electronic_permittivity": 2.91, "refractive_index_at_589_nm": 1.74, "refractive_index_at_589_nm_by_polarisation": {"along a": 1.69, "along b": 1.82, "along c": 1.7}, "birefringence_at_long_wavelengths": 0.126, "birefringence_at_589_nm": 0.134, "abbe_number": 30, "onset_of_direct_absorption_at_1_per_μm_eV": 4.79, "onset_above_band_gap_eV": 0.24, "onset_of_direct_absorption_at_10_per_μm_eV": 4.93, "direct_absorption_at_589_nm_per_μm": 0, "efficiency_of_an_ideal_solar_cell_0.5_μm_thick_by_direct_absorption_percent": 0.0}, "ground_state": {"method": "r²SCAN+rVV10", "program": "dft", "energy_above_hull_meV_per_atom": 165, "magnetic_order": "none"}, "notes_on_the_results": {"notes": ["Every transition is moved up by 1.13 eV, which makes the least direct gap 4.74 eV, as in HSE06. The band gap in HSE06 is 4.55 eV, and without phonons nothing is absorbed between the two.", "The transition across r²SCAN+rVV10's least direct gap, at Γ, is weak: its Kane energy 2|p|²/m is 0.04 eV, as a mean over polarisations (0.00 along a, 0.01 along b and 0.11 along c). That is summed over the 2 transitions within about 0.03 eV of the lowest. The first transition at that point whose mean Kane energy is 1 eV or more lies 1.39 eV higher.", "The polarisations' onsets lie close together: their spread, from where one reaches 1 per μm to where all do, is 0.07 eV.", "Up to 12 eV, the mean ε₂, smoothed by 0.1 eV, has 6 peaks, of which the lowest in energy and the most prominent are 2.3 at 5.0 eV, 2.5 at 5.7 eV, 2.6 at 7.0 eV and 2.0 at 7.6 eV.", "The onsets share the error of HSE06's gap. In our tests on crystals other than halides to which it gave 4 to 6 eV, HSE06 missed 14 measured band gaps by 0.4 eV on average, nearly always too narrow, and 28 edges of absorption by as much, either way.", "The remaining notes are on the crystal's structure and ground state.", "Its volume ends 6% smaller than in the measured structure from which it began. The calculation leaves out thermal and zero-point expansion."]}, "run_times": {"this_property": ["HSE06 single point with band energies (76 atoms, 8 k-points, bands at 5 k-points): 60 s on 32 vCPUs (AMD EPYC).", "r²SCAN+rVV10 single point with independent-particle optics (76 atoms, 30 k-points, 321 bands, k·p interpolation between the k-points): 84 s on 16 vCPUs (AMD EPYC).", "r²SCAN+rVV10 single point with independent-particle optics (76 atoms, 30 k-points, 1 k-point for the optics, 117 empty bands): 62 s on 16 vCPUs (AMD EPYC).", "Together these used 71 vCPU-minutes."]}}